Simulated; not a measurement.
{"material": "amorphous Ga₂₀Ge₁₈S₆₂", "nominal_atomic_percent": {"Ga": 20.0, "Ge": 18.0, "S": 62.0}, "how_its_cells_were_made": "A learned potential (a NEP) cooled 6 melts of about 100 atoms (starting temperature 1200 K) at 0.7 K/ps, under 0.3 GPa, and another, PET-MAD, annealed them. VASP, in r²SCAN+rVV10 without spin, then relaxed each glass's atoms and volume at 0 K. The melts were cooled under a load, which was chosen to bring six trial glasses near their measured densities. So fast a quench leaves more disorder than a real glass has, and the composition may really crystallise or unmix.", "cells": 6, "density": {"method": "The volume that VASP's r²SCAN+rVV10 gave after the learned potential's quench.", "known_error": "It was about 4% under the measured density in 32 chalcogenide glasses and films.", "g_per_cm3": 3.14}, "thermal_conductivity": {"method": "Calculated by the harmonic theory of Allen and Feldman, in r²SCAN+rVV10 without spin, by our plane-wave PAW DFT code. That relaxed each cell's atoms again at its volume, to 0.003 eV/Å, and found its force constants by perturbation theory, at 420 eV and Γ. They were interpolated to 4×4×4 wavevectors, with the long-ranged forces of the Born charges. A mode's diffusivity sums its couplings to the others by the heat flux, and we gave that sum's delta function a Gaussian's standard deviation of 0.61 to 0.65 meV, which is four spacings of the lower half of the modes. The modes have Bose–Einstein statistics, and the structure is frozen at every temperature. Anharmonicity, the long free paths of sound waves, any electrons' heat and a film's interfaces are left out.", "known_error": "It usually reads low, and it failed its check on changes. For about 35 chalcogenide glasses and films at room temperature, it gave a median of about 0.75 of the measured value, and 0.6 to 1.15 for eight in ten. Most bulk selenides read about 0.7, as did Ge₂Sb₂Te₅, the best-measured film, while one laboratory's films and two Te-rich glasses mostly read high. It followed the changes among bulk Ge–Ga–Se glasses, but among like tellurides it did worse than assuming none. Other temperatures are unchecked, and many such glasses soften or crystallise below 600 K.", "numerical_tests": "In tests on about ten chalcogenide cells, another k-point moved the value at 300 K by up to 4%, and the recommended 500 eV by about 1% at most. Leaving out the Born charges' forces lowered it by 2 to 6%. VASP's force constants, with our own sum, gave 7% more in one cell. Twice the atoms moved GeSe₂'s by −1 ± 3%.", "cautions": ["Some of these results are doubtful; see the notes after them."], "at_300_k_w_per_m_k": 0.269, "its_standard_error_over_the_cells": 0.006, "by_cell_at_300_k_w_per_m_k": {"1": 0.287, "2": 0.254, "3": 0.287, "4": 0.264, "5": 0.26, "6": 0.261}, "thermal_diffusivity_at_300_k_mm2_per_s": 0.181, "by_temperature_w_per_m_k": {"100 K": 0.207, "150 K": 0.237, "200 K": 0.253, "250 K": 0.263, "300 K": 0.269, "400 K": 0.275, "500 K": 0.278, "600 K": 0.28}, "notes_on_the_results": {"cautions": ["In cell 6, some interpolated modes away from Γ are imaginary, and are left out.", "Cell 6: It had an imaginary mode of 0.5 cm⁻¹ at Γ, and was pushed along that and relaxed again."]}}, "minimum_thermal_conductivity": {"method": "Cahill and Pohl's formula, for comparison, with the speeds of sound from Voigt's averages of VASP's r²SCAN+rVV10 elastic constants. For those a learned potential proposed how the ions follow a strain.", "known_error": "It reads high. For about 35 chalcogenides, the value at 300 K was a median 1.3 times the measured one, and 1.1 to 2.1 for eight in ten. Such cells' Young's moduli average about 14% under the measured ones, so the speeds are probably a little low.", "longitudinal_and_transverse_speeds_km_per_s": [3.45, 1.96], "at_300_k_w_per_m_k": 0.46, "at_high_temperature_w_per_m_k": 0.48}, "thermodynamics": {"method": "Our harmonic sums over the same r²SCAN+rVV10 modes of our DFT code, at constant volume.", "known_error": "They weren't checked against measurements. They leave out anharmonicity, expansion, the glass transition and the configurational entropy.", "heat_capacity_j_per_g_k": {"100 K": 0.271, "150 K": 0.361, "200 K": 0.417, "250 K": 0.451, "300 K": 0.473, "400 K": 0.497, "500 K": 0.509, "600 K": 0.516}, "vibrational_entropy_at_300_k_j_per_k_and_mole_of_atoms": 30.3, "zero_point_energy_mev_per_atom": 41.4}, "vibrations": {"method": "Our sums over the same harmonic r²SCAN+rVV10 modes and Allen–Feldman diffusivities of our DFT code, with the cells pooled. A participation ratio is 1 where all atoms share a mode's energy equally.", "known_error": "They weren't checked against measurements. In four cells of various glasses, VASP's wavenumbers agreed within about 5 cm⁻¹ (root mean square). So small a cell describes the lowest band poorly, and overstates a localised mode's participation ratio.", "columns": ["per cent of the modes", "their mean diffusivity in mm²/s", "per cent of the conductivity at 300 K", "their mean participation ratio at Γ", "per cent of the infrared intensity at Γ, by the Born charges of every cell"], "by_wavenumber_per_cm": {"0 to 50": [5.5, 0.62, 21.1, 0.41, 0.4], "50 to 100": [17.1, 0.314, 33.1, 0.44, 2.1], "100 to 150": [18.3, 0.201, 22.2, 0.42, 5.9], "150 to 200": [10.2, 0.112, 6.8, 0.33, 4.6], "200 to 250": [5.1, 0.036, 1.0, 0.11, 5.5], "250 to 300": [7.3, 0.045, 1.8, 0.1, 15.9], "300 to 350": [12.5, 0.081, 5.2, 0.2, 29.0], "350 to 400": [13.9, 0.094, 6.2, 0.23, 22.9], "400 to 450": [9.6, 0.063, 2.7, 0.15, 12.9], "450 to 500": [0.5, 0.006, 0.0, 0.03, 0.6]}}, "dielectric_response": {"method": "Perturbation theory in r²SCAN+rVV10 by our DFT code, on one shifted k-point, with the ions' part from the harmonic modes at Γ. One soft mode can dominate that part in a cell, so these are medians over every cell.", "known_error": "These weren't checked against measurements, and defect levels in a quenched cell's gap can inflate them. In 99 chalcogenide cells the electronic constant was a median 6% above that of a method in VASP, and the static one 9%.", "electronic_dielectric_constant": 5.24, "static_dielectric_constant": 9.47, "mean_born_charges_e": {"Ga": 2.53, "Ge": 2.58, "S": -1.56}}, "run_times": ["r²SCAN+rVV10 relaxation, perturbation theory with a field and Allen–Feldman sums in our DFT code, 6 runs (100 atoms): 706 to 1,604 s each on 16 vCPUs (AMD EPYC)."]}